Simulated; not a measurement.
{"what": "the N 1s XPS line at a defect", "defect": "a dangling bond on N, backed by two Si and one Ga", "place": "1.2 Å into the amorphous Si₃N₄ from interface 1, the Ga face, (0001), of GaN under Si₃N₄", "stack": "Si₃N₄ on the polar faces of GaN", "series": ["XPS lines: the dangling bonds of one stack, in a stack of Si₃N₄ on the polar faces of GaN", "XPS lines: the dangling bond left at site 154 in a stack of Si₃N₄ on the polar faces of Al₀.₂₅Ga₀.₇₅N, and in stacks of the same bonding, by the channel's share of Al"], "model": "The clean cell has 292 atoms and is 11.5 × 11.5 Å in the plane. It repeats 12 Å of GaN and 11 Å of amorphous Si₃N₄, with no vacuum. In the plane the GaN has r²SCAN's lattice constant (a = 3.184 Å). The film is one small network of about 3.0 g/cm³, which stands in for the glass. 10% of its atoms are H, which its band edges and permittivity leave out. Interface 1 has 13 Ga–N bonds to the film. Interface 2 has seven N–Si bonds to the film, with three threefold N atoms left unbonded to it. Both faces' bonding was chosen by counting electrons, to fill every bond and to offset the crystal's polarisation. In r²SCAN the highest filled level, which lies mostly on N in the film, is 0.4 eV over the channel's valence edge. The cell has one twofold N atom, five fourfold N atoms and one fivefold Si atom. The cell is one of 48 networks that were annealed by switching bonds under a model of springs, with 21 H atoms on chosen sorts of site. The learned potential PET-MAD relaxed the lowest, and r²SCAN chose among eight for a low energy, a clean gap, a small field in the channel and a usual density. The cell was aged until 47 anneals and pushes with PET-MAD proposed nothing that r²SCAN put 0.01 eV lower. r²SCAN then relaxed its atoms and its period. A real interface has many local structures, and this is only one.", "method": "XPS binding energies by ΔSCF in VASP 6.6.1, with plane waves to 420 eV and PAW potentials, in the screened hybrid HSE06, the meta-GGA r²SCAN and the GGA PBEsol, each self-consistent. A binding energy is the total energy with one core electron taken from one atom, less the ground state's, with the atoms held. The valence electrons relax about the hole. The hole is spherical and has no spin, and the other core electrons are frozen, so there are no multiplets, spin–orbit splittings, satellites or widths. The structures were relaxed beforehand in our DFT code's HSE06. The runs have the one k-point (¼, ¼, ¼). The electron leaves the cell, and the hole's periodic images are removed by this study's own solution of Komsa and Pasquarello's model, with the layers' calculated optical permittivities. That leaves a lone hole at its nearest interface, with the thick layer on each side going on for ever, and with any layer of under 8.5 Å between them as it is. No layer has free carriers. The defect has the lowest form that a search found near its site, from starts that were built by rule or proposed by learned potentials. It's named as it was built, and its bonds show what it became. Only a few of the added and near atoms have a hole. Most near ones were picked for a bond to an added atom or for the largest change of their potential in our DFT code, so they aren't typical. Each charge has the spin that a search for lower electronic states found in our DFT code, and keeps it with the hole. Of the charges that stayed at the defect, those given are up to three that HSE06 has lowest as the Fermi level crosses the gap of GaN, with the one at its top, and the neutral one of a bare O vacancy. None under −4 was tried, and those over +4 only for some impurities and added protons. The defect's own images are removed by that model too, with static permittivities, and its cell is lined up with the clean stack at the far atoms. The PAW files are Ga_d, H, N and Si_GW. VASP's warning from BRMIX comes once, as a charged cell's run starts from neutral atoms' densities, and is harmless there. Where mixing didn't settle, a run went on by direct minimisation, and any error from FEXCP is that first try's.", "known_errors": "Against measurements, this study's HSE06 values (r²SCAN's at metals) were off on average by 0.32 eV (28.4%) in 55 shifts of atoms at interfaces or defects (with the right sign in 50 of the 51 of 0.3 eV or more), 0.33 eV (12.1%) in 16 shifts between layers (with the right sign in 16 of the 16 of 0.3 eV or more) and 0.42 eV (42% of a typical shift of 1 eV) in 38 lines counted from another element's or from a metal's Fermi level. Our marks are 25% with nine right signs in ten for each of the first two groups, and 0.5 eV for the third. By those, the first misses. Without GeO₂'s values, whose miss led us to change Ge's PAW file, the first group was 0.29 eV (26.6%) off, and the first misses. 49 more measured values have no calculated one. A measured peak's assignment to a bonding is itself often inferred, and some were measured on another shell, as Ga's and Ge's 3d. As a test of the frozen core, HSE06's shifts between gas molecules were set against all-electron ΔSCF in PySCF: N 1s was, on average over 5 shifts, 0.07 eV (2%) off. In r²SCAN, a cell of twice the area moved six shifts in three clean stacks by up to 0.04 eV (4% of a shift of 1 eV), and a 4 × 4 mesh of k-points by up to 0.01. A shift between two layers includes this model's interface dipole. Its error can only be judged from the band offsets, which have the functional's own error too. In our DFT code's HSE06 its barrier for holes from amorphous Si₃N₄ into GaN, at its (0001) face, is 0.10 eV (23%) over the median of 4 laboratories' measurements, which span 1.6 eV. In our DFT code's HSE06 its barrier for holes from GaN into amorphous Si₃N₄, at its (000-1) face, is 0.51 eV (11% of the latter layer's calculated gap) under the median of 2 laboratories' measurements. Over this study's defects the size checks average 0.02, 0.03 and 0.07 eV at charges 0, ±1 and ±2 (about 9, 3 and 6% of the initial-state changes), though far-reaching forms have none. At ±3 and ±4, where few have one, the correction for the defect's images averages 0.4 eV (25%). No higher charge has one, so those are the least sure. ", "notes": ["With the defect in charge +1, some of its carriers may lie in one of the stack's own traps, and not on the defect.", "With the defect in charge 0, the carrier's largest share is on N290, to which the missing atom wasn't bonded.", "An unpaired electron splits the lines of the atoms that it lies on, and the values are of the mean.", "No value is given where it wasn't run, as r²SCAN's hole had drawn electrons into an empty level. That is so in HSE06 for N153 in charge +1, N153 in charge 0 and N290 in charge 0.", "No value is given where the ground state's electrons don't lie as in the state that was relaxed. That is so in r²SCAN and PBEsol for N153 in charge +1, and in r²SCAN for N290 in charge +1.", "No value is given where a run didn't converge or gave no result. That is so in HSE06 and PBEsol for N290 in charge +1.", "No value is given where the hole pulls an empty level under the filled ones, and draws electrons into it, which sudden photoemission need not do. That is so in r²SCAN and PBEsol for N153 in charge 0 and N290 in charge 0."], "conventions": "A shift is positive where the binding energy is higher, and counts from a layer's mean line in the clean stack: N 1s from that of the GaN. A mean line is that of the layer's regular inner atoms, with their mean initial state and the mean screening of up to three of them. A shift's initial-state part is that of the core's Kohn–Sham level in the ground state, and its final-state part is the rest, which comes from how the hole is screened. Each binding energy is calculated as a difference from the same line in a gas, and put on an absolute scale by the measured N 1s at 405.56 eV in NH₃ (as given in Huang, J. Chem. Theory Comput., 20, 7990, 2024). A shift uses no measured value. The valence edge of GaN is its bulk's, at the layer's middle in the clean stack, in each functional's own bands, and a crystal's includes spin–orbit coupling. Its distance from this cell's last filled level is our DFT code's, with r²SCAN's for PBEsol. A measurement from the Fermi level is higher by that level's height over the edge. An IAO charge is an atom's charge in our DFT code's intrinsic atomic orbitals, in HSE06, without the hole. Atoms keep their numbers in the clean stack. A depth counts from the plane that divides two layers, which an interface's own atoms can lie on either side of. Interface 1 is the Ga face, (0001), of GaN under Si₃N₄. Interface 2 is the N face, (000-1), of GaN under Si₃N₄. Added atoms follow the last. A change is an atom's binding energy with the defect, less its own in the clean stack. Places in Å count from the defect's centre, with z across the layers. A size check is what a cell of twice the area, relaxed again, would add to a line's initial-state part, going by the potential at that atom in our DFT code's HSE06. The values don't include it.", "mean_lines_of_the_clean_stack": [{"line": "N 1s", "layer": "GaN", "inner_atoms": 45, "of_which_a_hole_counts_in_the_mean": 1, "shift_eV": "the zero", "N 1s binding energy from the valence edge of GaN, eV": {"HSE06": 395.25, "r²SCAN": 395.7, "PBEsol": 396.15}, "standard_deviation_of_their_initial_state_shifts_in_PBEsol_eV": 0.08, "slope_of_the_layer's_initial_state_shifts_along_z_in_PBEsol_eV_per_nm": -0.04, "part of the line that is screening by the other layers, in the continuum model, eV": 0.02}, {"line": "N 1s", "layer": "amorphous Si₃N₄", "inner_atoms": 38, "of_which_a_hole_counts_in_the_mean": 3, "shift_eV": {"HSE06": 0.13, "r²SCAN": 0.16, "PBEsol": 0.1}, "N 1s binding energy from the valence edge of GaN, eV": {"HSE06": 395.39, "r²SCAN": 395.87, "PBEsol": 396.26}, "standard_deviation_of_their_initial_state_shifts_in_PBEsol_eV": 0.32, "slope_of_the_layer's_initial_state_shifts_along_z_in_PBEsol_eV_per_nm": 0.22, "part of the line that is screening by the other layers, in the continuum model, eV": -0.03}], "the_same_atoms_in_the_clean_stack": [{"atom": "N153", "place": "1.3 Å into the amorphous Si₃N₄ from interface 1", "bonds_angstrom": {"H154": 1.03, "Si200": 1.849, "Si218": 1.862, "Ga144": 2.089}, "iao_charge": -0.89, "N 1s shift, eV": {"HSE06": 1.49, "r²SCAN": 1.51, "PBEsol": 1.34}, "parts_of_PBEsol's_shift_eV": {"initial_state": 0.61, "final_state": 0.73}}, {"atom": "N290", "place": "1.1 Å into the amorphous Si₃N₄ from interface 1", "bonds_angstrom": {"Si200": 1.689, "Si214": 1.701, "Ga143": 1.915}, "bond_angles_degrees": [108, 119, 133], "iao_charge": -1.06, "N 1s shift, eV": {"HSE06": -0.41, "r²SCAN": -0.36, "PBEsol": -0.4}, "parts_of_PBEsol's_shift_eV": {"initial_state": -1.05, "final_state": 0.65}}], "with_the_defect": [{"charge": "+1", "net_spin_moment_mu_B": 0, "hirshfeld_spins_in_dft's_HSE06": {"N153": 0.61, "N261": -0.58, "N281": -0.17, "N290": 0.12}, "place": "1.2 Å into the amorphous Si₃N₄ from interface 1", "atoms_with_a_hole": [{"atom": "N153", "which": "0.0 Å from the defect's centre", "place": "1.2 Å into the amorphous Si₃N₄ from interface 1", "bonds_angstrom": {"Si200": 1.801, "Si218": 1.816, "Ga144": 2.058}, "bond_angles_degrees": [115, 119, 124], "iao_charge": -0.72, "size_check_eV": 0.02}, {"atom": "N290", "which": "2.6 Å from the defect's centre", "place": "1.1 Å into the amorphous Si₃N₄ from interface 1", "bonds_angstrom": {"Si214": 1.705, "Si200": 1.717, "Ga143": 1.941}, "bond_angles_degrees": [107, 121, 131], "iao_charge": -0.99, "size_check_eV": 0.0}], "near_atoms_angstrom": {"N153": [0.0, 0.0, 0.0], "Si200": [1.51, -0.83, 0.54], "Si218": [-1.61, -0.17, 0.82], "Ga144": [-0.06, 0.82, -1.89], "N290": [1.04, -2.37, -0.06], "N240": [-2.42, 1.31, 0.29], "N269": [-1.18, -0.41, 2.51], "N131": [1.26, -0.41, -2.59], "N284": [1.7, -0.8, 2.24], "N276": [-2.6, -1.39, 0.09], "N238": [2.98, -0.18, -0.08], "Ga143": [0.82, -2.2, -1.98], "N126": [-1.85, 0.37, -2.49], "Ga141": [-2.33, -1.4, -1.85], "Si213": [0.39, -0.5, 3.24], "N272": [1.7, 3.04, -0.13], "Ga147": [3.01, 0.13, -1.97]}}, {"charge": "0", "net_spin_moment_mu_B": 1, "hirshfeld_spins_in_dft's_HSE06": {"N153": 0.17, "N290": 0.52}, "place": "1.2 Å into the amorphous Si₃N₄ from interface 1", "atoms_with_a_hole": [{"atom": "N153", "which": "0.0 Å from the defect's centre", "place": "1.2 Å into the amorphous Si₃N₄ from interface 1", "bonds_angstrom": {"Si200": 1.733, "Si218": 1.76, "Ga144": 1.994}, "bond_angles_degrees": [115, 119, 126], "iao_charge": -0.98, "size_check_eV": 0.04}, {"atom": "N290", "which": "2.6 Å from the defect's centre", "place": "1.1 Å into the amorphous Si₃N₄ from interface 1", "bonds_angstrom": {"Si214": 1.762, "Si200": 1.767, "Ga143": 1.97}, "bond_angles_degrees": [104, 120, 133], "iao_charge": -0.78, "size_check_eV": -0.01}], "near_atoms_angstrom": {"N153": [0.0, 0.0, 0.0], "Si200": [1.47, -0.74, 0.54], "Si218": [-1.56, -0.1, 0.8], "Ga144": [-0.05, 0.84, -1.81], "N290": [1.16, -2.37, -0.05], "N240": [-2.4, 1.39, 0.3], "N269": [-1.18, -0.38, 2.53], "N131": [1.28, -0.36, -2.58], "N284": [1.7, -0.76, 2.25], "N276": [-2.63, -1.29, 0.1], "N238": [2.98, -0.14, -0.07], "Ga143": [0.84, -2.14, -1.98], "N126": [-1.83, 0.42, -2.47], "Ga141": [-2.3, -1.35, -1.81], "Si213": [0.39, -0.47, 3.25], "N272": [1.72, 3.09, -0.1], "Ga147": [3.02, 0.18, -1.96]}, "PBEsol's initial-state changes of the near atoms' lines, with no hole, eV": {"N153 1s": -1.14, "Si200 2p": -0.23, "Si218 2p": -0.4, "Ga144 2p": -0.28, "N290 1s": 0.78, "N240 1s": -0.04, "N269 1s": -0.12, "N131 1s": -0.15, "N284 1s": -0.07, "N276 1s": -0.12, "N238 1s": -0.01, "Ga143 2p": 0.0, "N126 1s": -0.16, "Ga141 2p": -0.07, "Si213 2p": -0.09, "N272 1s": -0.1, "Ga147 2p": -0.05}}, {"charge": "−1", "net_spin_moment_mu_B": 0, "place": "1.2 Å into the amorphous Si₃N₄ from interface 1", "atoms_with_a_hole": [{"atom": "N153", "which": "0.0 Å from the defect's centre", "place": "1.2 Å into the amorphous Si₃N₄ from interface 1", "bonds_angstrom": {"Si218": 1.734, "Si200": 1.747, "Ga144": 1.943}, "bond_angles_degrees": [114, 119, 123], "iao_charge": -1.05, "N 1s shift, eV": {"HSE06": -1.05, "r²SCAN": -1.0, "PBEsol": -0.98}, "parts_of_PBEsol's_shift_eV": {"initial_state": -1.48, "final_state": 0.5}, "change_eV": {"HSE06": -2.54, "r²SCAN": -2.51, "PBEsol": -2.32}, "parts_of_PBEsol's_change_eV": {"initial_state": -2.09, "final_state": -0.23}, "size_check_eV": -0.01}, {"atom": "N290", "which": "2.7 Å from the defect's centre", "place": "1.1 Å into the amorphous Si₃N₄ from interface 1", "bonds_angstrom": {"Si214": 1.679, "Si200": 1.715, "Ga143": 1.908}, "bond_angles_degrees": [104, 119, 133], "iao_charge": -1.06, "N 1s shift, eV": {"HSE06": -1.17, "r²SCAN": -1.11, "PBEsol": -1.1}, "parts_of_PBEsol's_shift_eV": {"initial_state": -1.72, "final_state": 0.62}, "change_eV": {"HSE06": -0.76, "r²SCAN": -0.75, "PBEsol": -0.7}, "parts_of_PBEsol's_change_eV": {"initial_state": -0.67, "final_state": -0.03}, "size_check_eV": 0.0}], "near_atoms_angstrom": {"N153": [0.0, 0.0, 0.0], "Si218": [-1.55, -0.18, 0.76], "Si200": [1.42, -0.89, 0.49], "Ga144": [-0.06, 0.75, -1.79], "N290": [1.12, -2.49, -0.07], "N240": [-2.45, 1.29, 0.27], "N269": [-1.2, -0.49, 2.5], "N284": [1.68, -0.88, 2.22], "N131": [1.25, -0.47, -2.6], "N276": [-2.63, -1.38, 0.08], "N238": [2.96, -0.25, -0.08], "Ga143": [0.8, -2.26, -1.93], "N126": [-1.85, 0.32, -2.49], "Si213": [0.37, -0.59, 3.21], "Ga141": [-2.32, -1.45, -1.83], "N272": [1.7, 3.01, -0.13], "Ga147": [2.99, 0.07, -1.96]}, "PBEsol's initial-state changes of the near atoms' lines, with no hole, eV": {"N153 1s": -2.09, "Si218 2p": -0.88, "Si200 2p": -0.75, "Ga144 2p": -0.74, "N290 1s": -0.67, "N240 1s": -0.52, "N269 1s": -0.5, "N284 1s": -0.5, "N131 1s": -0.51, "N276 1s": -0.6, "N238 1s": -0.46, "Ga143 2p": -0.42, "N126 1s": -0.5, "Si213 2p": -0.45, "Ga141 2p": -0.43, "N272 1s": -0.49, "Ga147 2p": -0.38}}], "agreement_of_the_functionals_on_the_changes": {"margin": 0.1, "all methods": {"on_each_atom's_sign": {"agree": 2, "disagree": 0}, "on_each_pair's_order": {"agree": 1, "disagree": 0}}, "r²SCAN against HSE06": {"on_each_atom's_sign": {"agree": 2, "disagree": 0}, "on_each_pair's_order": {"agree": 1, "disagree": 0}, "mean_difference": 0.02, "mean_absolute_difference_as_percent_of_the_mean_size": 1.2, "mean_absolute_difference_in_changes_between_atoms_as_percent_of_their_mean_size": 1.1}, "PBEsol against HSE06": {"on_each_atom's_sign": {"agree": 2, "disagree": 0}, "on_each_pair's_order": {"agree": 1, "disagree": 0}, "mean_difference": 0.14, "mean_absolute_difference_as_percent_of_the_mean_size": 8.5, "mean_absolute_difference_in_changes_between_atoms_as_percent_of_their_mean_size": 9.0}}, "median minutes for one hole on 32 CPUs, with each functional starting from the last one's orbitals": {"PBEsol": 6.5, "r²SCAN": 6.9, "HSE06": 44.9}, "run_times": ["single points of the ground state in VASP, in PBEsol, then r²SCAN, then HSE06, 4 runs (291 to 292 atoms): 4,404 to 15,569 s each on 32 vCPUs (AMD EPYC, Intel Xeon).", "single points with a core hole in VASP, in PBEsol, then r²SCAN, then HSE06, 9 runs (291 to 292 atoms): 1,924 to 26,420 s each on 32 vCPUs (AMD EPYC, Intel Xeon).", "single points with a core hole in VASP, in PBEsol, then r²SCAN, 3 runs (291 atoms): 2,066 to 5,273 s each on 32 vCPUs (AMD EPYC).", "single points in VASP, with no result as it passed its time limit: 43,204 s on 32 vCPUs (AMD EPYC)."]}